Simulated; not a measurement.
{"formula": "KCl", "space_group": "Fm-3m", "property": "relaxed structure and ground state", "method": {"name": "r²SCAN", "program": "dft", "in_general": "The crystal is relaxed with density functional theory in a plane-wave PAW code, using r²SCAN, a meta-GGA functional, with spin. DFT starts from a learned potential's guess (PET-MAD or PET-OMat) where that lies near the starting structure, and from the starting structure too where the guess goes far. A few collinear magnetic orders are tried wherever a moment survives, and the relaxation keeps the starting symmetry unless such an order lowers it. All this is at 0 K, for perfectly ordered crystals, without zero-point energy, spin–orbit coupling, a Hubbard U or long-range dispersion forces."}, "structure": {"cell": {"a": 6.291}, "sites": [["K", "4a", 0, 0, 0], ["Cl", "4b", 0.5, 0.5, 0.5]], "relaxed_in": "r²SCAN", "starting_structure": "a measured one from the Crystallography Open Database", "before_relaxation": {"space_group": "Fm-3m", "cell": {"a": 6.288}, "sites": [["K", "4a", 0, 0, 0], ["Cl", "4b", 0.5, 0.5, 0.5]]}}, "values": {"volume_Å3_per_atom": 31.12, "density_g_per_cm3": 1.99, "formation_energy_eV_per_atom": -2.238, "cohesive_energy_eV_per_atom": 3.31, "band_gap_eV": 5.83, "least_direct_gap_eV": 5.83, "magnetic_order": "none"}, "measured": ["Measured at 298 K: a = 6.288 Å (Walker et al., American Mineralogist 89, 204, 2004; COD 9003112). The relaxed volume is 0.1% larger."], "notes_on_the_results": {"notes": ["Relaxed KCl: space group Fm-3m, 2 atoms in the primitive cell, 31.12 Å³ per atom, 1.99 g/cm³", "Neighbours: K has 6 Cl at 3.15 Å [KCl₆ octahedron]. Cl has 6 K at 3.15 Å.", "Formation energy: −2.238 eV per atom, from bcc K (space group Im-3m) and Cl₂ molecules.", "Magnetism: no moments survive from a start with parallel spins.", "Band gap (r²SCAN): 5.83 eV, direct, at Γ."]}, "run_times": {"this_calculation": ["r²SCAN single point, 2 runs (2 atoms): 1 s (9×9×9 k-mesh) and 2 s (5×5×5 k-mesh, spin-polarised) on 4 vCPUs.", "r²SCAN relaxation (2 atoms, 5×5×5 k-mesh, 3 steps): 2 s on 4 vCPUs (Intel Xeon Platinum 8488C).", "r²SCAN single point with band energies, 2 runs (2 atoms, 5×5×5 k-mesh): 1 s (bands at 47 k-points) and 1 s (bands at 2 k-points) on 4 vCPUs.", "Together these used 28 vCPU-seconds."]}}